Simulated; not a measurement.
{"formula": "Cu2MnAl", "space_group": "Fm-3m", "property": "a calculation that gave no result", "of": "relaxed structure and ground state", "method": {"name": "OFR2", "program": "VASP 6.6.1", "in_general": "The crystal is relaxed with density functional theory in VASP, a plane-wave PAW code, using OFR2, a meta-GGA functional that takes the density's Laplacian in place of the orbitals' kinetic energy, with spin. DFT starts from a learned potential's guess (PET-MAD or PET-OMat) where that lies near the starting structure, and from the starting structure too where the guess goes far. A few collinear magnetic orders are tried wherever a moment survives, and the relaxation keeps the starting symmetry unless such an order lowers it. All this is at 0 K, for perfectly ordered crystals, without zero-point energy, spin–orbit coupling, a Hubbard U or long-range dispersion forces. VASP gives the energies, forces and stresses, and our own optimiser moves the atoms and the cell, with the stress corrected for the finite cutoff. In our tests 14 of 17 magnets with up to four atoms gave a result, for 4 to 38 core-hours each, and most larger ones hadn't after three hours on 16 CPUs. Its stress missed its energy's slope by enough to move the volumes of elemental H, Mn and Fe by 4 to 5%, and its forces on Zr were noisy by up to 0.08 eV/Å. Two elements that it doesn't take here converged in it to energies that seem too low by over 0.1 eV per atom, and a compound could do the same."}, "notes": ["Its times may leave out other runs that it had begun."], "structure": {"relaxed_in": null, "starting_structure": "a measured one from the Crystallography Open Database", "before_relaxation": {"space_group": "Fm-3m", "cell": {"a": 5.95}, "sites": [["Cu", "8c", 0.25, 0.25, 0.25], ["Mn", "4a", 0, 0, 0], ["Al", "4b", 0.5, 0.5, 0.5]]}}, "notes_on_the_results": {"notes": ["The electrons settled in another state when the bands were calculated."]}, "run_times": {"this_calculation": ["VASP, OFR2 single point, 4 runs (spin-polarised, light settings): from 2.4 min (4 atoms, 5×5×5 k-mesh) to 8.0 min (8 atoms, 256 k-points) on 4 vCPUs (AMD EPYC), summing to 21 min.", "VASP, OFR2 single point, 4 runs (spin-polarised): from 7.2 min (16 atoms, 128 k-points, light settings) to 57 min (16 atoms, 256 k-points) on 16 vCPUs, summing to 2.0 h.", "The learned potential PET-OMat, finite-difference Hessian to precondition DFT's relaxation, 6 runs: from 6 s to 10 s (both of those: 8 atoms) on 4 vCPUs, summing to 47 s.", "VASP, OFR2 relaxation (4 atoms, 7×7×7 k-mesh, spin-polarised, 3 steps): 27 min on 4 vCPUs (AMD EPYC).", "VASP, OFR2 relaxation, 4 runs (spin-polarised): from 18 min (4 atoms, 13×13×13 k-mesh, 4 steps) to 84 min (8 atoms, 490 k-points, 7 steps) on 16 vCPUs (AMD EPYC), summing to 3.7 h.", "VASP, OFR2 relaxation, with its SCF unconverged, 2 runs (16 atoms, 100 k-points, spin-polarised): 78 min to 2.1 h each on 16 vCPUs.", "VASP, check of an input that wasn't run, unfinished, 2 runs: 2 s each on 16 vCPUs.", "VASP, OFR2 single point, with its SCF unconverged (16 atoms, 256 k-points, spin-polarised): 77 min on 16 vCPUs (AMD EPYC).", "VASP, OFR2 single point with band energies, 3 runs (4 atoms, 13×13×13 k-mesh, bands at 96 k-points, spin-polarised): 7.7 to 11 min each on 16 vCPUs, summing to 29 min.", "Together these used 178 vCPU-hours."]}}